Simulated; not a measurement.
{"formula": "BaNi2In2", "space_group": "P4/nmm", "property": "optical response and colour of a metal", "method": {"name": "r²SCAN", "program": "dft", "known_error": "In our tests on 21 metals, its reflectance near 633 nm missed the measured one by 4 percentage points in the median, but by 19 to 28 in copper, TiN and AuAl₂, and in an earlier test by 38 in VN."}, "notes": ["The spectrum is that of independent particles, without local fields or spin–orbit coupling. The free electrons' damping isn't calculated, but taken as 0.1 eV. The transitions between bands are smeared by 0.1 eV, and their lifetimes, which would smooth peaks and dips, are left out.", "A reflectance is a flat surface's at normal incidence, and the colour is that of its mirror reflection in daylight. They and ε are means over polarisations. The film is free-standing and has that mean ε, and the sunlight is AM1.5G. The sphere is far smaller than the wavelength, and a value for a range is a mean over photon energy.", "The lowest plasmon is taken as the first energy at which ε₁ rises through zero with an ε₂ under 2, or under 5 if that zero is sharp. The strongest peak of energy loss can lie far higher. Over 8 eV ε₁ often grazes zero, so the plasmon can be many eV wide, and another zero could have counted. Its energy hasn't been tested against measurement."], "structure": {"origin_choice": 2, "cell": {"a": 4.651, "c": 10.37}, "sites": [["Ba", "2c", 0.25, 0.25, 0.2356], ["Ni", "2a", 0.75, 0.25, 0], ["Ni", "2c", 0.25, 0.25, 0.6258], ["In", "2b", 0.75, 0.25, 0.5], ["In", "2c", 0.25, 0.25, 0.8864]], "relaxed_in": "r²SCAN", "starting_structure": "a calculated one from the Open Quantum Materials Database"}, "values": {"unscreened_plasma_energy_of_free_electrons_eV": 4.01, "least_unscreened_plasma_energy_over_polarisations_eV": 2.66, "polarisation_of_plasmon_and_onset": "across c", "lowest_plasmon_eV": 10.46, "interband_onset_eV": null, "reflectance_percent": {"450 nm": 50, "550 nm": 58, "633 nm": 59, "650 nm": 60}, "permittivity_at_633_nm": {"ε1": -6.4, "ε2": 14}, "interband_ε2": {"0.5 eV": 63, "0.75 eV": 43, "1 eV": 36, "1.25 eV": 28, "1.5 eV": 20, "2 eV": 13, "3 eV": 7.7, "5 eV": 4.7}, "plasmonic_quality_−ε1/ε2_at_633_nm": 0.47, "colour_CIELAB": {"L*": 80, "a*": 0, "b*": 6, "C*": 6}, "sunlight_absorbed_by_an_opaque_piece_percent": 37, "daylight_through_a_10_nm_film_percent": 34, "width_of_hyperbolic_range_eV": 0.0, "absorption_of_a_small_sphere_in_water_um2_per_um3": {"400 to 700 nm": 26, "700 to 1350 nm": 5.6}, "mean_interband_ε2_from_800_to_2500_nm": 36}, "ground_state": {"method": "r²SCAN", "program": "dft", "energy_above_hull_meV_per_atom": 195, "magnetic_order": "none"}, "notes_on_the_results": {"notes": ["The free electrons' plasma energy is 4.01 eV (4.5 across c and 2.7 along c). The plasmon is given for light polarised across c, where the crystal conducts best. That polarisation's ε₁ first rises through zero at 5.26 eV, but with an ε₂ of 4.6 that is too damped to count as a plasmon. With such a loss a zero counts only if its width is under a fifth of its energy, and this one's width is more than that energy. The lowest zero that is sharp, or has little loss, is the plasmon at 10.46 eV.", "Up to 8 eV, the mean ε₂ of the transitions between bands has a local peak of 5.3 at 5.4 eV. For light polarised across c, the ε₂ of the transitions between bands is already over 1 at 0.3 eV, the lowest energy that is looked at, so no onset is given. A clear window, in which it stays under 1 just above the plasmon, is looked for only where the plasmon lies under 5 eV.", "At 633 nm, depending on the polarisation, it reflects 60% across c and 57% along c, a contrast of 3 points.", "The absorption of a small sphere of it in water has no strong, clear peak between 0.5 and 5 eV, but rises to 73 μm² per μm³ by 5 eV. The sphere's plasmon needs ε₁ near −3.5 and a small ε₂.", "From 4.75 eV to 5.25 eV, ε₁ is negative for one polarisation and positive for another, and that is the widest of several such stretches. But to count as hyperbolic it has to be larger in size than ε₂ in both, and no such range is 0.05 eV wide. Within that stretch it comes nearest at 4.85 eV, where ε is −0.68 + 4.5i across c and 0.69 + 4.3i along c."]}, "run_times": {"this_property": ["r²SCAN single point with independent-particle optics (10 atoms, 294 k-points, 147-point k-mesh for the optics, 170 bands, k·p interpolation between the k-points): 2.2 min on 4 vCPUs (Intel Xeon)."]}}